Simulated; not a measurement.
{"formula": "C18H15ClN4O2", "space_group": "P-1", "property": "refractive index and optical absorption", "method": {"name": "r²SCAN+rVV10 by independent particles, moved to HSE06's gap, without excitons, local fields, phonons or spin–orbit coupling", "program": "dft", "known_error": "In our tests on three crystals of molecules or rare-gas atoms the refractive index was 6 to 9% too high, partly because their relaxed cells are denser than the measured ones."}, "notes": ["Local fields, which are strong in a molecule or a molecular ion, would lower the index most along its bonds, and can halve the birefringence, though they hardly changed a carbonate's.", "The onsets rest on HSE06's gap, which is too narrow in such crystals, and leave out excitons, which lower a real edge and so take back much of that error, or reverse it. In our two tests, that gap lay 0.3 and 0.4 eV above the measured edge of absorption.", "Coordinates of k are in the reciprocal axes of the conventional cell."], "caution": "The crystal's structure or ground state is in some doubt; see the notes after the results.", "values": {"refractive_index_at_long_wavelengths": 2.08, "electronic_permittivity": 4.32, "refractive_index_at_589_nm": 2.67, "refractive_index_at_589_nm_by_polarisation": {"at 37° from a": 1.61, "at 56° from a": 2.22, "at 38° from b": 3.73}, "birefringence_at_long_wavelengths": 0.974, "birefringence_at_589_nm": 2.12, "abbe_number": null, "onset_of_direct_absorption_at_1_per_μm_eV": 2.2, "onset_above_band_gap_eV": 0.03, "onset_of_direct_absorption_at_10_per_μm_eV": 2.29, "direct_absorption_at_589_nm_per_μm": 0, "efficiency_of_an_ideal_solar_cell_0.5_μm_thick_by_direct_absorption_percent": 18.5}, "structure": {"cell": {"a": 7.535, "b": 7.727, "c": 13.82, "alpha": 79.3, "beta": 81.19, "gamma": 79.07}, "sites": [["C", "2i", 0.0185, 0.1719, 0.251], ["C", "2i", 0.0518, 0.3229, 0.1803], ["C", "2i", 0.0541, 0.5078, 0.8058], ["C", "2i", 0.1179, 0.8085, 0.6647], ["C", "2i", 0.1195, 0.1995, 0.866], ["C", "2i", 0.1258, 0.0073, 0.2353], ["C", "2i", 0.1876, 0.4898, 0.723], ["C", "2i", 0.1963, 0.2834, 0.4903], ["C", "2i", 0.2168, 0.6435, 0.6528], ["C", "2i", 0.2234, 0.4375, 0.4266], ["C", "2i", 0.2528, 0.1735, 0.7862], ["C", "2i", 0.2537, 0.0021, 0.1531], ["C", "2i", 0.2732, 0.1156, 0.4634], ["C", "2i", 0.2738, 0.1605, 0.0868], ["C", "2i", 0.2868, 0.3177, 0.7152], ["C", "2i", 0.3262, 0.4296, 0.3328], ["C", "2i", 0.382, 0.109, 0.3719], ["C", "2i", 0.4089, 0.2631, 0.3067], ["H", "2i", 0.074, 0.625, 0.0671], ["H", "2i", 0.0859, 0.0919, 0.9241], ["H", "2i", 0.1083, 0.8879, 0.2883], ["H", "2i", 0.1148, 0.2878, 0.5617], ["H", "2i", 0.1663, 0.5679, 0.4462], ["H", "2i", 0.3201, 0.6314, 0.5896], ["H", "2i", 0.3255, 0.0395, 0.7829], ["H", "2i", 0.3391, 0.8782, 0.1385], ["H", "2i", 0.3731, 0.1586, 0.0212], ["H", "2i", 0.3906, 0.3019, 0.6524], ["H", "2i", 0.4158, 0.5701, 0.207], ["H", "2i", 0.3976, 0.5176, 0.915], ["H", "2i", 0.4409, 0.9787, 0.3529], ["H", "2i", 0.4432, 0.6356, 0.0526], ["H", "2i", 0.4899, 0.2573, 0.2349], ["O", "2i", 0.3396, 0.5841, 0.2734], ["O", "2i", 0.4745, 0.4081, 0.8961], ["N", "2i", 0.0265, 0.3616, 0.8733], ["N", "2i", 0.1431, 0.9684, 0.6023], ["N", "2i", 0.1768, 0.3176, 0.0996], ["N", "2i", 0.2467, 0.9535, 0.5219], ["Cl", "2i", 0.2581, 0.7616, 0.9495]], "relaxed_in": "r²SCAN+rVV10", "starting_structure": "a measured one from the Crystallography Open Database"}, "ground_state": {"method": "r²SCAN+rVV10", "program": "dft", "energy_above_hull_meV_per_atom": 236, "magnetic_order": "none"}, "notes_on_the_results": {"notes": ["Every transition is moved up by 0.57 eV, which makes the least direct gap 2.17 eV, as in HSE06. That is also its band gap.", "The transition across r²SCAN+rVV10's least direct gap, at the zone-boundary point k = (0.5, 0.5, 0.5), is forbidden or nearly so: its Kane energy 2|p|²/m is under 0.01 eV. The first transition at that point whose mean Kane energy is 1 eV or more lies 0.19 eV higher.", "Some polarisation reaches 1 per μm at 2.18 eV, and at 2.67 eV all of them do, a spread of 0.49 eV. The first polarisation lies at 41° from b and the last at 37° from c, 79° apart.", "Up to 9 eV, the mean ε₂, smoothed by 0.1 eV, has peaks of 7.1 at 2.5 eV, 2.9 at 4.5 eV, 2.2 at 5.4 eV and 1.4 at 7.3 eV.", "The mean index doesn't rise from 656 nm to 486, where it is 2.42 and 2.19, so it has no Abbe number.", "Sunlight (AM1.5G) offers 11.1 mA/cm² above the band gap of 2.17 eV, of which a film 500 nm thick on a mirror, with no reflection at its front, absorbs 10.7. With only the radiative loss of a perfect absorber with that gap, a film's efficiency would be 18.5%.", "The remaining notes are on the crystal's structure and ground state.", "In our tests on crystals of molecules, so narrow a gap in r²SCAN+rVV10 was typically 25 to 40% narrower than HSE06's, which may itself be too narrow."]}, "run_times": {"this_property": ["HSE06 single point with band energies (80 atoms, 12 k-points, bands at 6 k-points): 45 s on 32 vCPUs (Intel Xeon).", "r²SCAN+rVV10 single point with independent-particle optics (80 atoms, 24 k-points, 315 bands, k·p interpolation between the k-points): 62 s on 16 vCPUs (Intel Xeon).", "r²SCAN+rVV10 single point with independent-particle optics (80 atoms, 24 k-points, 1 k-point for the optics, 103 empty bands): 73 s on 16 vCPUs (Intel Xeon).", "Together these used 60 vCPU-minutes."]}}